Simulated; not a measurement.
{"formula": "BaFeCr2O8", "space_group": "P-1", "property": "orbital make-up of the electronic states", "method": {"name": "r²SCAN+U (U = 2.5 eV on Fe and 1 eV on Cr), with Löwdin's projections of the states", "program": "our DFT code", "known_error": "In our tests on eleven compounds of Cr to Ni, VASP's U, which acts on other orbitals than our DFT code's, gave the d states 1 to 9 points more of the valence edge, in one made the lowest empty state another band's, and moved the d states' centre up by up to 0.4 eV and the anion's p down by up to 0.6 in the five where those were compared, while another choice of orbitals often changes a share by 10 to 60% of itself."}, "notes": ["Our DFT code projects the states on free atoms' orbitals, made orthogonal by Löwdin's method, and our own script averages over energy, so counts and shares are approximate.", "A shell's centre is the mean energy of the middle 80% of its filled states, over all its element's atoms, and its marks are the means around their 10% and 90% points. Its count includes its share of the bonds, so a formally empty shell has one too.", "What a shell has below the lowest energy that is counted, as in the 2s bands of N, O and F, is left out, so its count can be short.", "Energies are from the valence-band top, and states are counted down to −12 eV, or −17 for Ba 5p. A shell may have gaps between its marks, so its centre is a mean and needn't be a level. Weight in a distant band can pull a mark far out, and the centre too.", "The U lowers the filled states of the shell that it acts on and raises the empty ones, so these figures depend on its size.", "The shares of the highest filled and the lowest empty state are means over any states that are degenerate with them. Those within 0.3 eV can differ, since a flatter band nearby can outweigh that state.", "The rest of the states lies in shells that aren't named, such as most elements' outer s, or in no orbital, as between the atoms. Most metals' empty p shells aren't projected on, so their neighbours' counts and shares take in part of that weight.", "The empty d shell of Ba is projected on for the shares, and not for the counts.", "The d shell of Ba is wide enough to take in part of the neighbours' states, so its weight in the filled states can be too high.", "These states are calculated without spin–orbit coupling, which would split Ba 5p.", "The remaining notes are on the crystal's structure and ground state.", "In our tests on oxides, the gap in r²SCAN with a U missed measured ones by 0.5 eV on average, and was about as often too wide as too narrow.", "r²SCAN+U can choose the wrong magnetic order, or give one to a crystal that really has none.", "With a U, an order of the d orbitals can distort a crystal far more than it really does."], "caution": "The crystal's structure or ground state is in some doubt; see the notes after the results.", "values": {"filled_shells": {"Ba 5p": {"electrons_per_atom": 5.9, "centre_eV": -12.16, "lower_mark_eV": -12.2, "upper_mark_eV": -11.5}, "Fe 3d": {"electrons_per_atom": 6.0, "centre_eV": -3.87, "lower_mark_eV": -6.6, "upper_mark_eV": -0.5}, "Cr 3d": {"electrons_per_atom": 3.9, "centre_eV": -5.51, "lower_mark_eV": -6.5, "upper_mark_eV": -4.0}, "O 2p": {"electrons_per_atom": 4.8, "centre_eV": -4.08, "lower_mark_eV": -6.2, "upper_mark_eV": -2.3}}, "shares_within_0.3_eV_of_the_valence_band_top_percent": {"Fe 3d": 77, "O 2p": 12, "Cr 3d": 9, "the rest": 1}, "shares_within_0.3_eV_of_the_conduction_band_bottom_percent": {"Cr 3d": 53, "O 2p": 36, "Fe 3d": 3, "Ba 5d": 1, "the rest": 6}, "shares_of_the_highest_filled_state_percent": {"Fe 3d": 79, "O 2p": 13, "Cr 3d": 7, "Ba 5d": 1, "the rest": 1}, "shares_of_the_lowest_empty_state_percent": {"Cr 3d": 55, "O 2p": 33, "Fe 3d": 6, "Ba 5d": 2, "the rest": 4}}, "structure": {"cell": {"a": 5.348, "b": 5.36, "c": 7.268, "alpha": 89.33, "beta": 89.89, "gamma": 60.19}, "sites": [["Ba", "1a", 0, 0, 0], ["Fe", "1b", 0, 0, 0.5], ["Cr", "2i", 0.3316, 0.3373, 0.747], ["O", "2i", 0.1033, 0.2374, 0.6767], ["O", "2i", 0.2294, 0.6699, 0.6789], ["O", "2i", 0.3335, 0.3301, 0.9716], ["O", "2i", 0.3407, 0.8882, 0.3227]], "relaxed_in": "r²SCAN+U (U = 2.5 eV on Fe and 1 eV on Cr)", "starting_structure": "a calculated one from the Alexandria database"}, "ground_state": {"method": "r²SCAN+U", "program": "our DFT code", "energy_above_hull_meV_per_atom": 56, "magnetic_order": "antiferromagnetic", "kind_of_order_is_decided_in_this_method": false}, "notes_on_the_results": {"notes": ["The highest energy at which Ba 5p holds most of the states is −12.09 eV, and the next band begins 5.00 eV above that.", "The remaining notes are on the crystal's structure and ground state.", "The crystal's relaxation began in space group P-3m1 with 12 atoms in the primitive cell, and didn't keep that symmetry.", "The electrons with a U may settle in several states, and this is the lowest that a search found in this cell."]}, "run_times": {"this_property": ["Our DFT code, r²SCAN+U single point with density of states, 2 runs (24 atoms, 60 k-points, 528-point k-mesh for the density of states, spin-polarised): 4.3 to 5.6 min each on 16 vCPUs (AMD EPYC).", "Of these, the runs added for the analysis of the shells (methods run: r²SCAN+U) used 69 vCPU-minutes.", "Of these, the runs added for the analysis of the band edges (methods run: r²SCAN+U) used 90 vCPU-minutes.", "A calculation may also rest on runs that weren't added for it."]}}